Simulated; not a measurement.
{"formula": "La2Ir2Ge", "space_group": "C2/c", "property": "band gap", "method": {"name": "HSE06, without phonons or spin–orbit coupling", "program": "dft", "known_error": "In our tests HSE06 closed several narrow gaps, of up to 0.3 eV, and an optical one of 0.75 eV. A zero can also be false where the real crystal has a lower symmetry."}, "structure": {"cell": {"a": 9.984, "b": 5.7, "c": 7.985, "beta": 103.58}, "sites": [["La", "8f", 0.1473, 0.1503, 0.1478], ["Ir", "8f", 0.1335, 0.3714, 0.4962], ["Ge", "4e", 0, 0.6335, 0.25]], "relaxed_in": "r²SCAN", "starting_structure": "a calculated one from the Alexandria database"}, "values": {"band_gap_eV": 0.0, "band_gap_with_spin_orbit_eV": null}, "ground_state": {"method": "r²SCAN", "program": "dft", "energy_above_hull_meV_per_atom": 21, "band_gap_eV": 0.0, "band_gap_with_spin_orbit_eV": 0.0, "magnetic_order": "none"}, "notes_on_the_results": {"notes": ["HSE06 with spin–orbit coupling wasn't run, since so plain a metal would have no gap with it either."]}, "run_times": {"this_property": ["HSE06 single point with band energies (10 atoms, 75 k-points, bands at 15 k-points): 36 s on 16 vCPUs (AMD EPYC)."]}}